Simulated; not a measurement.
{"material": "amorphous SiO₂/largely crystalline HfO₂ with an oxide layer of 75% La and 25% Hg", "family": "dipole layers between amorphous silica and largely crystalline hafnia", "design": {"dopant": "La", "codopant": "Hg", "share": 25}, "added_cations_1e14_per_cm2": {"Hg": 1.81, "La": 5.44}, "method": "Learned potentials made this structure. NEP89 quenched the two films, and PET-MAD relaxed them, and then, with every mass set to 25 u, melted the middle of the stack at 5000 K, held it at 3200 K for 4.5 ps, cooled it to 1400 K in 9 ps and then to 100 K, and relaxed it. r²SCAN at 500 eV (PAW, Γ point, dipole correction) then relaxed it for up to 12 steps, towards 0.12 eV/Å. Atoms tagged 0 stayed where the potentials put them, and those tagged 2 moved as one body. The undoped stacks' and crystalline oxides' values were calculated beforehand in the DFT code, with the same PAW files. A threshold shift is the vacuum step of a blank, which is the same stack with a layer of HfO₂, less this stack's.", "check_against_measurements": "This method missed its check: for six elements, differences between mean shifts were 0.32 V off, where 0.25 was allowed and predicting no change gives 0.44. That supports a large change's direction, and not its size. The other quantities are unchecked. No measured shift was compared for Hg.", "limits": "There is no silicon channel, gate metal or fixed charge, and the layer was put at the interface by hand. The potentials have no explicit long-range electrostatics. PET-MAD's energies favour large dipoles more than r²SCAN's do, so it probably exaggerates differences between layers. The slab's free faces can set its gap. The melt's height is fixed by an assumed volume for each oxide, which the added thickness mostly repeats.", "note": "This is one small glass. Its step scatters from glass to glass by 0.6 to 1.2 V, depending on the layer, so only the mean of many is a prediction. A state's shares are as the DFT code divides it among the atoms, and another division would give other shares.", "zero_of_the_shifts": "The blank only adds HfO₂ to HfO₂, which should shift nothing, yet its vacuum step lies 0.26 ± 0.05 V from that of the stack with no layer, for an unknown cause. So the zero of these shifts is unsure by about that much, and those from the blank were mostly more negative than the measured ones.", "threshold_shift_of_all_cells_V": {"mean": -0.756, "standard_error": 0.068, "cells": 102, "mean_from_the_stack_with_no_layer": -0.483}, "r2SCAN": {"vacuum_step_hafnia_less_silica_eV": -0.855, "slab_gap_eV": 3.286, "highest_filled_state_shares": {"O": 0.86, "Si": 0.01, "Hf": 0.02, "Hg": 0.08, "La": 0.03}, "lowest_empty_state_shares": {"O": 0.52, "Si": 0.04, "Hf": 0.01, "Hg": 0.36, "La": 0.07}, "threshold_shift_V": -1.072, "largest_force_left_eV_per_angstrom": 0.107, "dopants": {"Hg": {"effective_coordination_number": 3.3, "oxygen_bond_angstrom": 2.157, "share_of_its_oxygens_on_Si": 0.71, "share_of_its_oxygens_on_Hf": 0.29}, "La": {"effective_coordination_number": 5.26, "oxygen_bond_angstrom": 2.429, "share_of_its_oxygens_on_Si": 0.42, "share_of_its_oxygens_on_Hf": 0.54}}, "Si_O_Si_bridges": 43, "oxygens_on_one_Si": 10, "O_O_bonds": 0}, "structure_from_the_learned_potentials": {"cell_angstrom": [10.5, 10.5, 29.0], "elements": "O O O O Si O O Si Si Si O O Si O O O O Si Si O O O O O Si Si O Si O O O O O Si Si Si O Si Si Si Si O O O O O O Si O O O O O O O O O O Si Si Si O O Si O O Si O O O Si O O O O O Hf O O Hf O O O O Hf O O O O O O O Hf O Hf O Hf O O Hf O O Hf Hf Hf Hf O Hf Hf O O Hf O O Hf O O O O O O Hf Hf O Hf O O O O O Hf Hf Hf O O Hf O Hf O O Hf O O O Hg La La O Hg La La O O La O O O O O O O La O", "tags": "1011010000011000100100010110010101111111100011011001010111101110100100012111122221221221111122111222111211122112121221212111211212122222122112221111111111111111111", "positions_angstrom": [[0.927, 8.525, 12.38], [8.428, 9.501, 7.247], [1.209, 2.479, 9.507], [1.35, 5.697, 13.608], [6.46, 1.243, 5.771], [8.502, 4.191, 16.029], [7.334, 5.438, 5.488], [0.918, 10.482, 6.285], [5.293, 10.36, 8.016], [8.407, 6.592, 5.946], [3.147, 2.494, 5.854], [8.748, 4.769, 13.04], [5.302, 7.654, 12.847], [2.041, 4.934, 5.824], [6.105, 4.55, 7.738], [6.341, 0.931, 7.363], [5.233, 0.042, 9.624], [0.314, 2.493, 8.098], [7.405, 8.448, 7.943], [0.048, 1.043, 14.118], [0.814, 1.424, 7.008], [8.409, 8.034, 5.116], [5.873, 8.886, 7.554], [4.762, 5.187, 9.963], [0.693, 5.272, 6.692], [5.787, 1.441, 10.257], [5.315, 1.515, 11.797], [3.574, 0.929, 5.899], [9.287, 2.164, 8.491], [7.391, 1.401, 10.178], [3.861, 0.274, 7.375], [2.562, 10.487, 14.215], [2.281, 0.068, 5.387], [1.274, 7.949, 8.37], [1.19, 5.353, 12.04], [7.9, 4.676, 11.7], [4.002, 3.75, 12.19], [0.006, 7.855, 11.24], [8.719, 2.285, 10.017], [7.608, 7.744, 11.001], [1.642, 1.283, 13.798], [7.872, 6.982, 7.438], [10.147, 10.115, 5.337], [5.003, 0.852, 5.101], [7.523, 8.4, 9.544], [0.294, 8.194, 9.674], [0.218, 3.897, 7.357], [5.345, 2.929, 12.655], [5.428, 2.522, 14.178], [9.927, 5.966, 5.921], [1.153, 6.205, 7.92], [4.895, 6.198, 12.293], [7.592, 0.254, 5.111], [2.038, 2.658, 14.585], [3.555, 4.084, 7.865], [9.828, 1.697, 11.077], [2.553, 5.686, 11.216], [7.561, 6.142, 11.051], [0.842, 2.323, 11.106], [6.264, 4.364, 6.106], [4.066, 5.165, 11.415], [2.824, 8.116, 8.82], [0.052, 6.237, 11.313], [4.898, 4.13, 8.778], [8.501, 3.832, 10.427], [6.743, 2.852, 5.656], [3.355, 4.049, 6.239], [0.782, 3.788, 11.842], [0.94, 9.397, 7.489], [4.732, 4.597, 5.551], [8.635, 9.6, 5.638], [5.728, 7.474, 14.342], [4.499, 9.612, 22.084], [8.537, 4.414, 20.3], [6.868, 10.216, 14.591], [5.665, 2.115, 18.658], [9.431, 0.953, 18.411], [7.268, 0.865, 23.843], [1.97, 9.61, 21.877], [0.728, 2.612, 23.466], [7.267, 7.868, 23.855], [0.574, 0.87, 19.954], [7.267, 4.36, 23.85], [4.824, 4.366, 23.892], [4.181, 0.856, 18.32], [4.824, 7.86, 23.895], [4.503, 2.614, 22.079], [8.501, 7.887, 20.34], [8.151, 0.795, 20.089], [0.659, 4.732, 16.433], [2.894, 2.428, 17.983], [8.249, 2.821, 18.263], [5.972, 2.612, 23.472], [9.746, 9.611, 22.086], [4.377, 7.941, 18.518], [3.014, 4.291, 20.263], [6.994, 3.007, 19.793], [4.825, 0.864, 23.895], [7.218, 6.12, 21.894], [5.971, 9.612, 23.475], [0.694, 4.588, 19.289], [3.097, 7.903, 20.244], [7.153, 9.357, 19.882], [0.722, 6.112, 23.468], [1.694, 2.64, 19.644], [1.596, 9.577, 19.607], [5.598, 7.955, 16.916], [3.384, 7.862, 22.363], [5.967, 6.113, 23.475], [3.248, 6.299, 18.077], [3.036, 9.532, 18.154], [8.631, 7.864, 22.377], [8.195, 9.252, 18.193], [7.217, 9.614, 21.89], [6.767, 9.652, 16.614], [4.501, 6.114, 22.075], [10.08, 4.366, 23.897], [5.175, 0.592, 16.512], [2.021, 7.865, 23.841], [0.736, 7.643, 19.047], [9.747, 6.116, 22.082], [2.05, 6.039, 19.7], [7.516, 6.123, 19.769], [3.157, 0.87, 20.15], [3.387, 4.363, 22.36], [3.944, 8.58, 12.659], [0.208, 2.459, 18.028], [1.974, 2.615, 21.877], [5.996, 7.559, 19.711], [2.021, 4.359, 23.835], [9.829, 8.114, 17.487], [3.389, 0.862, 22.361], [8.635, 4.364, 22.375], [10.08, 0.864, 23.895], [9.75, 2.616, 22.083], [0.726, 9.61, 23.467], [0.193, 9.876, 18.006], [8.638, 0.863, 22.372], [2.021, 0.86, 23.831], [5.261, 4.518, 16.197], [9.746, 4.305, 17.799], [1.971, 6.119, 21.882], [10.078, 7.86, 23.899], [7.223, 2.618, 21.888], [4.753, 0.148, 14.185], [9.085, 9.714, 14.242], [6.662, 2.579, 16.286], [5.17, 2.678, 9.432], [3.317, 8.516, 10.702], [6.831, 6.166, 15.886], [10.262, 3.794, 14.472], [8.229, 8.266, 15.911], [8.986, 8.324, 11.688], [3.019, 4.074, 16.365], [8.294, 0.698, 16.642], [0.305, 8.294, 15.7], [5.604, 9.872, 18.739], [6.538, 3.852, 12.073], [8.741, 6.238, 18.033], [1.756, 1.443, 12.111], [6.414, 8.356, 11.891], [2.031, 8.056, 14.345], [6.201, 4.735, 19.26]]}, "structure_after_r2SCAN": {"cell_angstrom": [10.5, 10.5, 29.0], "elements": "O O O O Si O O Si Si Si O O Si O O O O Si Si O O O O O Si Si O Si O O O O O Si Si Si O Si Si Si Si O O O O O O Si O O O O O O O O O O Si Si Si O O Si O O Si O O O Si O O O O O Hf O O Hf O O O O Hf O O O O O O O Hf O Hf O Hf O O Hf O O Hf Hf Hf Hf O Hf Hf O O Hf O O Hf O O O O O O Hf Hf O Hf O O O O O Hf Hf Hf O O Hf O Hf O O Hf O O O Hg La La O Hg La La O O La O O O O O O O La O", "tags": "1011010000011000100100010110010101111111100011011001010111101110100100012111122221221221111122111222111211122112121221212111211212122222122112221111111111111111111", "positions_angstrom": [[0.922, 8.571, 12.305], [8.428, 9.501, 7.247], [1.217, 2.496, 9.49], [1.368, 5.758, 13.537], [6.46, 1.243, 5.771], [8.411, 4.13, 15.924], [7.334, 5.438, 5.488], [0.918, 10.482, 6.285], [5.293, 10.36, 8.016], [8.407, 6.592, 5.946], [3.147, 2.494, 5.854], [8.656, 4.86, 13.014], [5.191, 7.738, 12.808], [2.041, 4.934, 5.824], [6.105, 4.55, 7.738], [6.341, 0.931, 7.363], [5.237, 0.046, 9.617], [0.314, 2.493, 8.098], [7.405, 8.448, 7.943], [0.018, 1.235, 14.03], [0.814, 1.424, 7.008], [8.409, 8.034, 5.116], [5.873, 8.886, 7.554], [4.764, 5.214, 9.933], [0.693, 5.272, 6.692], [5.783, 1.449, 10.242], [5.267, 1.546, 11.76], [3.574, 0.929, 5.899], [9.287, 2.164, 8.491], [7.388, 1.414, 10.187], [3.861, 0.274, 7.375], [2.473, 10.562, 14.189], [2.281, 0.068, 5.387], [1.272, 7.939, 8.346], [1.17, 5.396, 11.978], [7.849, 4.717, 11.652], [3.955, 3.801, 12.122], [-0.024, 7.885, 11.207], [8.711, 2.305, 10.011], [7.574, 7.772, 10.997], [1.627, 1.391, 13.745], [7.872, 6.982, 7.438], [10.147, 10.115, 5.337], [5.003, 0.852, 5.101], [7.494, 8.438, 9.541], [0.294, 8.199, 9.642], [0.218, 3.897, 7.357], [5.288, 2.974, 12.589], [5.374, 2.557, 14.105], [9.927, 5.966, 5.921], [1.153, 6.205, 7.92], [4.802, 6.28, 12.243], [7.592, 0.254, 5.111], [2.053, 2.758, 14.507], [3.555, 4.084, 7.865], [9.826, 1.729, 11.063], [2.503, 5.709, 11.102], [7.505, 6.171, 10.987], [0.835, 2.362, 11.085], [6.264, 4.364, 6.106], [4.019, 5.222, 11.356], [2.832, 8.098, 8.744], [0.003, 6.268, 11.292], [4.898, 4.13, 8.778], [8.48, 3.854, 10.408], [6.743, 2.852, 5.656], [3.355, 4.049, 6.239], [0.742, 3.83, 11.811], [0.94, 9.397, 7.489], [4.732, 4.597, 5.551], [8.635, 9.6, 5.638], [5.437, 7.561, 14.348], [4.348, 9.58, 21.921], [8.398, 4.393, 20.121], [6.76, 10.223, 14.471], [5.546, 2.05, 18.505], [9.336, 0.926, 18.284], [7.117, 0.833, 23.681], [1.819, 9.578, 21.715], [0.577, 2.58, 23.304], [7.116, 7.836, 23.693], [0.434, 0.852, 19.796], [7.116, 4.329, 23.687], [4.673, 4.334, 23.73], [4.036, 0.817, 18.155], [4.673, 7.828, 23.732], [4.352, 2.582, 21.916], [8.362, 7.853, 20.169], [8.028, 0.752, 19.95], [0.533, 4.786, 16.381], [2.781, 2.413, 17.836], [8.121, 2.746, 18.13], [5.822, 2.581, 23.31], [9.595, 9.579, 21.924], [4.267, 7.921, 18.412], [2.884, 4.268, 20.097], [6.851, 2.969, 19.644], [4.675, 0.832, 23.732], [7.068, 6.089, 21.732], [5.82, 9.58, 23.313], [0.557, 4.553, 19.181], [2.953, 7.876, 20.09], [7.018, 9.333, 19.728], [0.571, 6.081, 23.306], [1.568, 2.625, 19.483], [1.478, 9.552, 19.453], [5.583, 7.85, 16.883], [3.234, 7.83, 22.201], [5.816, 6.081, 23.313], [3.12, 6.279, 17.925], [2.901, 9.485, 17.982], [8.481, 7.832, 22.214], [8.049, 9.248, 18.032], [7.066, 9.582, 21.728], [6.642, 9.558, 16.454], [4.351, 6.082, 21.913], [9.929, 4.334, 23.734], [5.069, 0.501, 16.385], [1.87, 7.834, 23.679], [0.603, 7.588, 18.893], [9.597, 6.084, 21.92], [1.901, 6.017, 19.56], [7.345, 6.099, 19.613], [3.006, 0.812, 19.983], [3.237, 4.332, 22.198], [3.883, 8.709, 12.541], [0.087, 2.445, 17.876], [1.823, 2.583, 21.715], [5.84, 7.534, 19.64], [1.87, 4.327, 23.672], [9.696, 8.083, 17.357], [3.238, 0.831, 22.198], [8.484, 4.332, 22.213], [9.93, 0.832, 23.733], [9.599, 2.584, 21.92], [0.575, 9.578, 23.305], [0.062, 9.822, 17.9], [8.487, 0.832, 22.21], [1.87, 0.828, 23.669], [5.238, 4.523, 16.09], [9.595, 4.281, 17.71], [1.82, 6.087, 21.719], [9.928, 7.829, 23.737], [7.072, 2.586, 21.726], [4.657, 0.197, 14.068], [9.04, 9.9, 14.278], [6.581, 2.51, 16.189], [5.166, 2.676, 9.408], [3.284, 8.564, 10.609], [6.808, 6.124, 15.675], [10.232, 3.857, 14.414], [8.126, 8.227, 15.754], [8.96, 8.347, 11.65], [2.99, 4.192, 16.336], [8.298, 0.62, 16.409], [0.204, 8.345, 15.593], [5.424, 9.825, 18.652], [6.485, 3.89, 12.007], [8.579, 6.216, 17.87], [1.783, 1.496, 12.062], [6.396, 8.367, 11.919], [1.984, 8.111, 14.284], [6.053, 4.689, 19.113]]}, "run_times": ["melt and quench of 2 cells with the learned potential PET-MAD, 64 runs (163 atoms): 2,840 to 6,545 s each on 4 vCPUs (AMD EPYC, Intel Xeon).", "r²SCAN relaxation, 112 runs (163 atoms): 130 to 1,193 s each on 16 vCPUs (AMD EPYC, Intel Xeon).", "HSE06 single point, 4 runs (163 atoms): 837 to 1,008 s each on 16 vCPUs (Intel Xeon)."]}